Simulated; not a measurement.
{"formula": "Y3Zn3Si2", "space_group": "Cmcm", "property": "relaxed structure and formation energy", "method": {"name": "r²SCAN", "program": "dft", "known_error": "On alloys and other crystals with few anions or none in our tests, it missed measured formation enthalpies by 0.05 eV per atom and volumes by 1.5% on average. Its competing phases and elements may have used any of our builds. Put on one zero, their energies agreed within 0.13 meV per atom in nine of ten, but about one magnetic run in fifty ended in another state."}, "notes": ["A learned potential took the relaxation's first steps, and DFT finished it. No distortion of lower symmetry was looked for, except any that an order of spins or orbitals brings, so the crystal may be unstable against one.", "The hull is built from a list of measured and predicted phases of these elements, in the same method. Most of those were relaxed by a learned potential and then loosely by DFT, which in a few left the potential's cell as it was.", "In our tests the cohesive energies of 22 transition metals missed by 0.4 eV per atom on average, and a compound carries its elements' errors in proportion.", "The states at the Fermi level are averaged over about 0.1 eV.", "A label such as Y1 counts that element's sites, in the structure's order.", "The formation energy is relative to hcp Y (ferromagnetic in r²SCAN, unlike the real metal; the moments lower that metal by about 40 meV per Y atom), hcp Zn and diamond Si.", "Our list of phases has no other structure of this formula, so none was compared."], "structure": {"cell": {"a": 4.037, "b": 10.85, "c": 15.226}, "sites": [["Y", "4c", 0, 0.0715, 0.25], ["Y", "8f", 0, 0.3571, 0.0917], ["Zn", "4c", 0, 0.7955, 0.25], ["Zn", "8f", 0, 0.0731, 0.0565], ["Si", "8f", 0, 0.3459, 0.6175]], "relaxed_in": "r²SCAN", "before_relaxation": {"source": "a calculated one from the Alexandria database", "space_group": "Cmcm", "cell": {"a": 4.071, "b": 10.853, "c": 15.261}, "sites": [["Y", "4c", 0, 0.0781, 0.25], ["Y", "8f", 0, 0.3601, 0.092], ["Zn", "4c", 0, 0.8024, 0.25], ["Zn", "8f", 0, 0.076, 0.056], ["Si", "8f", 0, 0.3419, 0.6172]]}}, "values": {"formation_energy_eV_per_atom": -0.624, "energy_above_hull_meV_per_atom": 43, "cohesive_energy_eV_per_atom": 3.89, "band_gap_eV": 0.0, "states_at_fermi_level_per_eV_per_atom": 0.44, "unenhanced_sommerfeld_coefficient_mJ_per_K2_per_mol_of_atoms": 1.04, "density_g_per_cm3": 5.17, "volume_Å3_per_atom": 20.84, "magnetic_order": "none", "dimensions_of_bonding": 3, "is_polar": false, "nearest_neighbours_Å": {"Zn–Zn": 2.34, "Zn–Si": 2.39, "Y–Zn": 2.95, "Y–Si": 2.99}, "neighbours": {"Y1": "5 Zn (2 at 2.95, 1 at 2.99 and 2 at 3.16 Å) and 4 Si at 2.99 Å", "Y2": "4 Si (2 at 3.01, 1 at 3.19 and 1 at 3.25 Å) and 7 Zn at 3.12 to 3.21 Å", "Zn1": "2 Si at 2.53 Å (106° apart) and 7 Y (1 at 2.99, 2 at 3.16 and 4 at 3.21 Å)", "Zn2": "1 Zn at 2.34 Å, 2 Si at 2.39 Å and 6 Y at 2.95 to 3.14 Å", "Si": "3 Zn (2 at 2.39 and 1 at 2.53 Å) and 6 Y at 2.99 to 3.25 Å"}, "shortest_distances_of_other_pairs_Å": {"Y–Y": 3.91}, "lowest_mixture_of_other_formulas": [{"formula": "YZn2", "space_group": "Imma", "share_of_atoms": 0.375, "formation_energy_eV_per_atom": -0.453, "structure_is_by_analogy": true}, {"formula": "YZnSi", "space_group": "P6_3/mmc", "share_of_atoms": 0.375, "formation_energy_eV_per_atom": -0.727, "structure_is_by_analogy": true}, {"formula": "YSi", "space_group": "Cmcm", "share_of_atoms": 0.25, "formation_energy_eV_per_atom": -0.9, "structure_is_from": "the Materials Project"}], "energy_above_that_mixture_meV_per_atom": 43}, "notes_on_the_results": {"notes": ["No lower state came from starting with parallel or opposed spins."]}, "run_times": {"relaxation_and_ground_state": ["The learned potential PET-MAD, first guess at the structure, which DFT may not use (16 atoms): 11 s on 4 vCPUs (AMD EPYC).", "r²SCAN single point, 3 runs (16 atoms): from 16 s (120 k-points, light settings) to 30 s (40 k-points, spin-polarised) on 4 vCPUs (AMD EPYC), summing to 65 s.", "r²SCAN single point, 9 runs: from 10 s (16 atoms, 120 k-points, spin-polarised, light settings) to 27 s (32 atoms, 90 k-points, spin-polarised, light settings) on 16 vCPUs (AMD EPYC), summing to 2.5 min.", "r²SCAN relaxation (16 atoms, 120 k-points, 6 steps): 14 s on 16 vCPUs (AMD EPYC).", "r²SCAN single point with band energies (16 atoms, 180 k-points, bands at 150 k-points): 25 s on 16 vCPUs (AMD EPYC).", "Together these used 55 vCPU-minutes."]}}